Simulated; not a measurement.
{"formula": "CaVSeO6", "space_group": "P-31c", "property": "relaxed structure and formation energy", "method": {"name": "r²SCAN", "program": "dft", "known_error": "On oxides and halides in our tests, it missed measured formation enthalpies by 0.07 eV per atom and volumes by 1% on average. Its competing phases and elements may have used any of our builds. Put on one zero, their energies agreed within 0.13 meV per atom in nine of ten, but about one magnetic run in fifty ended in another state."}, "notes": ["A learned potential took the relaxation's first steps, and DFT finished it. No distortion of lower symmetry was looked for, except any that an order of spins or orbitals brings, so the crystal may be unstable against one.", "The hull is built from a list of measured and predicted phases of these elements, in the same method. Most of those were relaxed by a learned potential and then loosely by DFT, which in a few left the potential's cell as it was.", "In our tests the cohesive energies of 22 transition metals missed by 0.4 eV per atom on average, and a compound carries its elements' errors in proportion.", "The formation energy is relative to fcc Ca, bcc V, trigonal Se and O₂ molecules.", "Our list of phases has no other structure of this formula, so none was compared.", "Its gap is called direct or indirect in the zone of the magnetic cell, which is twice as large as the crystal's primitive cell and folds its bands.", "r²SCAN can choose the wrong magnetic order, or give one to a crystal that really has none."], "caution": "Some of these results are doubtful; see the notes after them.", "values": {"formation_energy_eV_per_atom": -2.0, "energy_above_hull_meV_per_atom": 140, "cohesive_energy_eV_per_atom": 4.93, "band_gap_eV": 0.76, "gap_is_direct": false, "least_direct_gap_eV": 0.81, "density_g_per_cm3": 4.15, "volume_Å3_per_atom": 11.82, "magnetic_order": "antiferromagnetic", "kind_of_order_is_decided_in_this_method": true, "net_moment_μB_per_formula_unit": 0.0, "dimensions_of_bonding": 3, "is_polar": false, "nearest_neighbours_Å": {"Se–O": 1.81, "V–O": 1.91, "Ca–O": 2.4}, "neighbours": {"Ca": "6 O at 2.40 Å [CaO₆ octahedron, angles 87 to 93°]", "V": "6 O at 1.91 Å [VO₆ octahedron, angles 77 to 98°]", "Se": "6 O at 1.81 Å [SeO₆ octahedron, angles 82 to 98°]", "O": "1 Se at 1.81 Å, 1 V at 1.91 Å (Se–O–V 101°) and 1 Ca at 2.40 Å"}, "shortest_distances_of_other_pairs_Å": {"Ca–V": 3.8}, "lowest_mixture_of_other_formulas": [{"formula": "CaSeO4", "space_group": "Cmce", "share_of_atoms": 0.333, "formation_energy_eV_per_atom": -1.815, "structure_is_from": "the Materials Project"}, {"formula": "V2O5", "space_group": "P4/n", "share_of_atoms": 0.259, "formation_energy_eV_per_atom": -2.478, "structure_is_from": "our own calculations"}, {"formula": "Ca2(Se2O5)(SeO3)", "space_group": "P-1", "share_of_atoms": 0.241, "formation_energy_eV_per_atom": -1.759, "structure_is_from": "the Materials Project"}, {"formula": "CaV2O6", "space_group": "C2/m", "share_of_atoms": 0.167, "formation_energy_eV_per_atom": -2.817, "structure_is_from": "the Materials Project"}], "energy_above_that_mixture_meV_per_atom": 140}, "structure": {"cell": {"a": 4.958, "c": 9.994}, "sites": [["Ca", "2b", 0, 0, 0], ["V", "2c", "1/3", "2/3", 0.25], ["Se", "2d", "2/3", "1/3", 0.25], ["O", "12i", 0.0164, 0.3907, 0.6464]], "relaxed_in": "r²SCAN", "before_relaxation": {"source": "a calculated one from the Alexandria database", "space_group": "P-31c", "cell": {"a": 5.036, "c": 10.11}, "sites": [["Ca", "2b", 0, 0, 0], ["V", "2c", "1/3", "2/3", 0.25], ["Se", "2d", "2/3", "1/3", 0.25], ["O", "12i", 0.0181, 0.3901, 0.6461]]}}, "notes_on_the_results": {"notes": ["Through its 6 O, Ca shares corners with 6 V and 6 Se. Through its 6 O, V shares edges with 3 Se, and corners with 6 Ca. Through its 6 O, Se shares edges with 3 V, and corners with 6 Ca.", "The V₂O₅ in the mixture lies 12 meV per atom below a measured form, which is in space group Pmmn (COD 2020756).", "In its magnetic order, a distortion strains the crystal by up to 0.2%, which is averaged out in the structure that is given.", "Without a U, the gap in r²SCAN of a compound with moments on an open d shell can be several times too narrow."]}, "run_times": {"relaxation_and_ground_state": ["The learned potential PET-OMat, first guess at the structure, which DFT may not use (18 atoms): 11 s on 4 vCPUs (AMD EPYC).", "r²SCAN single point, 5 runs (18 atoms): from 9 s (108 k-points, light settings) to 23 s (108 k-points, spin-polarised, light settings) on 4 vCPUs (AMD EPYC), summing to 78 s.", "r²SCAN single point, 6 runs (spin-polarised): from 6 s (18 atoms, 256 k-points) to 41 s (36 atoms, 128 k-points) on 16 vCPUs (AMD EPYC), summing to 1.7 min.", "r²SCAN relaxation, 4 runs: from 10 s (18 atoms, 108 k-points, spin-polarised, 6 steps) to 36 s (36 atoms, 48 k-points, spin-polarised, 7 steps) on 16 vCPUs (AMD EPYC), summing to 66 s.", "r²SCAN single point with band energies, 2 runs (36 atoms, 128 k-points, spin-polarised): 57 s (bands at 51 k-points) and 2.0 min (bands at 176 k-points) on 16 vCPUs (AMD EPYC).", "Together these used 97 vCPU-minutes."]}}